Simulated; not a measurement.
{"material": "amorphous Hf₅₉La₃₀Ba₁₁ oxide", "family": "amorphous high-κ oxides", "design": {"base": "Hf", "second": "Ba", "second_percent": 11, "third": "La", "third_percent": 30, "fourth": null, "fourth_percent": 0, "nitrogen": 0}, "nominal_atomic_percent": {"Ba": 4.01, "Hf": 21.53, "La": 10.95, "O": 63.5}, "method": "One cell of this glass, which learned potentials quenched from the melt and DFT then relaxed. One cell's values scatter about the glass's. Springs kept the hot anions from pairing. So fast a quench leaves more disorder than a real glass has, and the composition may really crystallise or unmix. VASP then calculated the cells in r²SCAN+rVV10 at one k-point, without spin. A cell counts as relaxed if no force is over 0.15 eV/Å. A learned potential proposes how the ions follow a strain or a field, and directions in which it slides are pinned. That can leave one cell's modulus a fifth too high. The moduli are Voigt's averages, an upper bound. Neighbours are counted within 1.32 times the cation's usual distance to its three nearest anions, and their means are over the cations. The mean bond length averages each kind of bond's median. The formation energy is from the elements' crystals and molecules, whose runs had their own cutoff and k-meshes, with no correction. The electrons' responses are plain r²SCAN's. The spectrum is of independent electrons on a finer mesh, with the empty bands raised by HSE06's shift. Tauc's line is fitted where α is 30,000 to 200,000 per cm, and no gap is given where it ends well below the cells' lowest transitions. The index is at 633 nm, from ε∞ in a finite field, with that spectrum's dispersion.", "check_against_measurements": {"summary": "Against measurements on dense films and bulk glasses of oxides and oxynitrides, this method's mean error, and its root-mean-square error in a change, were: density 1% low and 5% (45 cases); Young's modulus 18% low and 21% (29 cases); index 1% high and 3% (34 cases); dielectric constant κ 3% low and 37% (76 cases); Tauc gap 13% low and 23% (31 cases, and 1 with no value). Over amorphous materials of all sorts, they were 1% high and 2% for 50 bond lengths, and 1% high and 13% for 53 coordination numbers. No formation energy or thermal conductivity was compared.", "properties": {"density": {"bar": "met", "least_change_taken_as_resolved": "12%"}, "Young's modulus": {"bar": "missed, with an error in a change of 21% (23% among films), against a bar of 11% and 64% for predicting no change", "least_change_taken_as_resolved": "26%"}, "refractive index": {"bar": "missed, with an error in a change of 4.1% among films, against a bar of 3.5% and 19% for predicting no change", "least_change_taken_as_resolved": "7%"}, "dielectric constant κ": {"bar": "missed, with an error in a change of 37% (45% among films), against a bar of 15% and 90% for predicting no change", "least_change_taken_as_resolved": "57%"}, "Tauc gap": {"bar": "missed, with an error in a change of 23%, against a bar of 9% and 39% for predicting no change", "least_change_taken_as_resolved": "26%"}, "mean bond length": {"bar": "missed, with an error in a change of 2.7% among films, against a bar of 2% and 22% for predicting no change", "least_change_taken_as_resolved": "4%"}, "mean coordination number": {"bar": "missed, with an error in a change of 13% (15% among films), against a bar of 10% and 69% for predicting no change", "least_change_taken_as_resolved": "17%"}}}, "known_limit": "In the comparison with measurements, five of nine films with much La or Zr had a calculated κ of 1.6 to 1.8 times the measured one, though two of LaLuO₃ had a third too little. So a rise in κ that comes from adding either may not be real.", "atoms_in_the_cell": {"Ba": 4, "Hf": 22, "La": 12, "O": 66}, "density_g_per_cm3": 7.897, "youngs_modulus_gpa": 112.35, "mean_coordination": 6.526, "mean_bond_length_angstrom": 2.323, "formation_energy_ev_per_atom": -3.711, "static_dielectric_constant": 20.429, "refractive_index": 2.048, "tauc_gap_ev": 5.414, "bulk_modulus_gpa": 103.575, "shear_modulus_gpa": 42.582, "electronic_dielectric_constant": 4.078, "hse06_gap_between_levels_at_gamma_ev": 5.169, "failures": [], "structure_from_the_learned_potential": {"cubic_cell_side_angstrom": 11.525, "positions_angstrom": {"Ba": [[8.134, 3.717, 9.821], [4.468, 10.23, 0.118], [7.131, 8.51, 9.239], [4.808, 3.573, 0.81]], "Hf": [[7.551, 9.15, 2.278], [3.382, 9.33, 8.412], [9.569, 2.597, 1.643], [11.135, 1.36, 9.991], [1.456, 5.046, 8.224], [4.878, 0.294, 6.362], [1.625, 0.215, 6.558], [10.339, 2.69, 6.782], [7.781, 5.709, 6.982], [10.416, 6.473, 9.904], [11.127, 5.487, 5.341], [9.057, 8.479, 5.865], [8.376, 6.204, 1.52], [4.593, 5.625, 9.543], [0.544, 8.813, 5.111], [5.115, 7.113, 1.432], [2.124, 7.402, 10.638], [5.296, 5.154, 3.914], [5.797, 8.832, 5.448], [2.148, 1.24, 1.145], [8.273, 0.004, 0.178], [3.316, 6.682, 5.943]], "La": [[7.868, 0.282, 7.717], [11.263, 9.445, 8.536], [11.126, 9.362, 0.954], [1.595, 6.656, 2.714], [4.773, 3.602, 7.019], [10.459, 0.391, 4.104], [2.872, 10.011, 3.138], [7.94, 3.126, 4.654], [3.381, 1.634, 9.353], [2.036, 2.878, 4.14], [0.771, 4.224, 0.221], [5.73, 0.859, 3.139]], "O": [[10.32, 11.414, 10.973], [0.358, 1.669, 5.794], [8.588, 1.495, 3.03], [9.178, 5.687, 11.305], [7.997, 1.945, 0.394], [8.988, 6.317, 8.554], [3.341, 0.878, 2.814], [3.85, 1.207, 0.091], [7.069, 7.839, 0.742], [2.452, 7.992, 4.61], [5.427, 5.899, 11.342], [3.201, 1.447, 5.792], [0.844, 4.748, 3.856], [10.892, 8.087, 6.643], [10.212, 8.408, 10.402], [1.378, 1.951, 10.83], [11.385, 7.111, 4.223], [7.186, 7.74, 6.613], [6.265, 5.509, 8.379], [3.989, 5.726, 2.42], [2.354, 3.252, 8.052], [9.151, 10.354, 1.659], [0.602, 6.743, 0.398], [5.73, 3.264, 3.23], [8.453, 3.763, 7.111], [3.241, 7.859, 0.857], [5.041, 7.025, 4.79], [2.337, 3.244, 1.708], [3.549, 5.613, 7.708], [1.697, 10.845, 1.131], [5.394, 8.84, 2.479], [9.031, 4.38, 2.271], [6.439, 4.769, 5.602], [6.179, 1.439, 5.293], [1.248, 10.868, 4.724], [0.761, 7.059, 9.047], [11.394, 1.846, 2.284], [1.407, 6.102, 6.36], [1.498, 9.646, 6.95], [8.983, 9.742, 7.471], [0.838, 8.938, 2.822], [6.221, 10.341, 6.822], [7.532, 9.127, 4.336], [4.185, 8.338, 6.828], [10.404, 2.818, 11.31], [11.487, 4.697, 9.687], [2.558, 5.36, 10.292], [9.738, 1.895, 8.639], [11.357, 4.386, 7.139], [4.737, 3.592, 9.634], [3.311, 11.31, 7.688], [0.582, 0.411, 8.387], [4.893, 10.059, 9.341], [10.229, 9.729, 4.743], [7.635, 10.999, 9.968], [10.145, 3.674, 4.969], [5.502, 1.497, 7.889], [1.939, 9.331, 9.919], [6.607, 5.975, 2.53], [9.124, 1.25, 5.899], [9.187, 7.769, 2.263], [3.648, 4.699, 5.082], [9.165, 6.322, 5.6], [6.716, 10.928, 1.406], [3.889, 7.584, 9.566], [4.761, 10.535, 4.672]]}}, "structure_relaxed_by_dft": {"cubic_cell_side_angstrom": 11.482, "positions_angstrom": {"Ba": [[8.093, 3.728, 9.772], [4.51, 10.2, 0.12], [7.053, 8.48, 9.181], [4.848, 3.551, 0.799]], "Hf": [[7.558, 9.119, 2.305], [3.315, 9.307, 8.374], [9.569, 2.602, 1.624], [11.093, 1.388, 9.936], [1.449, 5.028, 8.176], [4.871, 0.268, 6.356], [1.629, 0.255, 6.512], [10.302, 2.65, 6.733], [7.743, 5.672, 6.936], [10.378, 6.451, 9.857], [11.066, 5.447, 5.309], [9.016, 8.449, 5.862], [8.32, 6.178, 1.509], [4.584, 5.611, 9.513], [0.554, 8.772, 5.116], [5.088, 7.095, 1.442], [2.128, 7.387, 10.604], [5.257, 5.119, 3.9], [5.766, 8.788, 5.421], [2.082, 1.243, 1.164], [8.258, 0.009, 0.199], [3.301, 6.66, 5.922]], "La": [[7.832, 0.296, 7.704], [11.193, 9.443, 8.508], [11.14, 9.35, 0.891], [1.554, 6.624, 2.698], [4.739, 3.576, 6.997], [10.447, 0.349, 4.05], [2.853, 9.941, 3.088], [7.889, 3.061, 4.631], [3.429, 1.587, 9.364], [2.064, 2.881, 4.11], [0.809, 4.226, 0.2], [5.626, 0.825, 3.134]], "O": [[10.287, 11.379, 10.892], [0.384, 1.687, 5.703], [8.614, 1.471, 2.979], [9.177, 5.66, 11.274], [7.99, 1.959, 0.386], [8.94, 6.265, 8.521], [3.234, 0.881, 2.851], [3.856, 1.192, 0.156], [7.035, 7.832, 0.753], [2.458, 7.971, 4.576], [5.44, 5.894, 11.3], [3.227, 1.481, 5.781], [0.793, 4.72, 3.795], [10.845, 8.058, 6.646], [10.146, 8.384, 10.337], [1.392, 1.941, 10.777], [11.345, 7.088, 4.224], [7.148, 7.692, 6.583], [6.228, 5.486, 8.328], [3.941, 5.729, 2.429], [2.363, 3.225, 8.046], [9.162, 10.306, 1.664], [0.589, 6.755, 0.386], [5.651, 3.213, 3.246], [8.414, 3.724, 7.054], [3.23, 7.872, 0.87], [5.031, 6.979, 4.784], [2.365, 3.26, 1.672], [3.521, 5.61, 7.694], [1.699, 10.784, 1.082], [5.397, 8.793, 2.544], [8.985, 4.36, 2.268], [6.411, 4.74, 5.569], [6.196, 1.378, 5.274], [1.257, 10.812, 4.716], [0.78, 7.024, 9.01], [11.442, 1.798, 2.185], [1.389, 6.105, 6.322], [1.518, 9.612, 6.952], [8.928, 9.705, 7.472], [0.794, 8.928, 2.826], [6.186, 10.267, 6.834], [7.515, 9.126, 4.354], [4.162, 8.307, 6.816], [10.376, 2.83, 11.245], [11.437, 4.664, 9.617], [2.566, 5.354, 10.279], [9.673, 1.906, 8.602], [11.342, 4.338, 7.08], [4.74, 3.58, 9.607], [3.29, 11.285, 7.65], [0.542, 0.449, 8.303], [4.795, 10.127, 9.308], [10.202, 9.688, 4.745], [7.55, 10.959, 9.977], [10.086, 3.64, 4.937], [5.526, 1.486, 7.861], [1.888, 9.305, 9.897], [6.554, 5.897, 2.497], [9.125, 1.191, 5.867], [9.121, 7.711, 2.327], [3.604, 4.676, 5.073], [9.137, 6.302, 5.577], [6.714, 10.901, 1.447], [3.898, 7.591, 9.535], [4.713, 10.493, 4.676]]}}, "run_times": ["melt and quench on the learned potential PET-MAD-S 1.6 (with VASP's single points, to correct its pressure), 6 runs (96 to 104 atoms): 7,133 to 7,769 s each on 4 vCPUs (AMD EPYC).", "r²SCAN+rVV10 relaxation in VASP, 6 runs (96 to 104 atoms): 757 to 6,359 s each on 16 vCPUs (AMD EPYC, Intel Xeon).", "r²SCAN response to a field in VASP, 4 runs (96 to 104 atoms): 2,568 to 5,658 s each on 16 vCPUs (AMD EPYC, Intel Xeon).", "r²SCAN+rVV10 force constants in VASP, 4 runs (96 to 104 atoms): 1,052 to 3,047 s each on 16 vCPUs (AMD EPYC).", "r²SCAN+rVV10 elastic constants in VASP, 6 runs (96 to 104 atoms): 1,644 to 4,423 s each on 16 vCPUs (AMD EPYC, Intel Xeon).", "HSE06 levels in VASP, 4 runs (96 to 104 atoms): 390 to 535 s each on 16 vCPUs (AMD EPYC).", "r²SCAN optical spectrum in VASP, 4 runs (96 to 104 atoms): 1,054 to 1,636 s each on 16 vCPUs (AMD EPYC, Intel Xeon).", "r²SCAN response to a field in VASP (again, by damped steps, as the Born charges had missed their sum rule) (96 atoms): 5,045 s on 16 vCPUs (AMD EPYC)."]}